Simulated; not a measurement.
{"formula": "ThP2S6", "space_group": "P4_2/m", "property": "dielectric response", "method": {"name": "r²SCAN perturbation theory for the field, and r²SCAN+rVV10 finite displacements for the vibrations, at 0 K", "program": "dft", "known_error": "In our tests against measurements, in r²SCAN, electronic permittivities of main-group and closed-shell compounds were typically 4% too high (65 crystals), and static ones under 20 were 4% off (85, mostly measured at room temperature)."}, "notes": ["The indices and the reflectance, at normal incidence, hold well below the gap and above the vibrations, and the polarisability is by Clausius and Mossotti's relation. A single permittivity is a mean over directions, and the single index and the reflectance follow from the mean electronic permittivity. The principal indices are listed lowest first, and the birefringence is their spread.", "Tensors have x along a and y in the plane of a and b, and a Born tensor is that of the atom at its site's listed position, with a row for each direction of the field. An element's sites are numbered in the structure's order.", "The listed frequencies are harmonic, at Γ and transverse, with each degenerate set given once. Stability away from Γ wasn't calculated.", "The values leave out spin–orbit coupling.", "The remaining notes are on the crystal's structure and ground state.", "The gap in r²SCAN+rVV10 is typically 20 to 30% too narrow, by our tests."], "values": {"static_permittivity": 8.02, "electronic_permittivity": 4.9, "ionic_permittivity": 3.12, "refractive_index": 2.21, "principal_refractive_indices": [2.123, 2.123, 2.387], "birefringence": 0.264, "reflectance_below_the_gap": 0.143, "electronic_polarisability_Å3_per_formula_unit": 31.8, "static_permittivity_tensor": [[6.58, 0, 0], [0, 6.58, 0], [0, 0, 10.9]], "electronic_permittivity_tensor": [[4.51, 0, 0], [0, 4.51, 0], [0, 0, 5.7]], "born_charges_e": [{"site": "Th", "mean": 4.62, "tensor": [[3.95, -0.41, 0], [0.41, 3.95, 0], [0, 0, 5.94]]}, {"site": "P", "mean": 2.13, "tensor": [[1.21, 0.09, 0], [-0.2, 2.2, 0], [0, 0, 2.99]]}, {"site": "S1", "mean": -1.55, "tensor": [[-0.75, -0.26, 0], [-0.37, -1.76, 0], [0, 0, -2.16]]}, {"site": "S2", "mean": -1.44, "tensor": [[-0.65, -0.16, -0.29], [-0.16, -1.78, 0.77], [-0.26, 0.83, -1.9]]}], "infrared_active_frequencies_cm-1": [64, 102, 128, 138, 160, 220, 256, 258, 282, 443, 585, 603], "permittivity_that_each_adds": [0.08, 0.37, 0.75, 0.48, 0.11, 0.0, 0.42, 0.06, 0.49, 0.11, 0.04, 0.18], "other_optical_frequencies_cm-1": [47, 80, 91, 103, 147, 152, 154, 165, 170, 171, 202, 237, 240, 241, 267, 295, 296, 301, 381, 385, 541, 542, 574, 586, 604, 633], "highest_polar_longitudinal_frequency_cm-1": 633}, "structure": {"cell": {"a": 6.887, "c": 9.926}, "sites": [["Th", "2e", 0, 0, 0.25], ["P", "4j", 0.0631, 0.3501, 0], ["S", "4j", 0.1787, 0.8237, 0], ["S", "8k", 0.2205, 0.3251, 0.1697]], "relaxed_in": "r²SCAN+rVV10", "starting_structure": "a calculated one from the Materials Project"}, "ground_state": {"method": "r²SCAN+rVV10", "program": "dft", "energy_above_hull_meV_per_atom": 0, "magnetic_order": "none"}, "notes_on_the_results": {"notes": ["Of the 3.12 that the ions add to the mean permittivity, 0.75 comes from the vibration at 128 cm⁻¹ (kinetic energy 51% S, 34% Th and 15% P), 0.49 from that at 282 cm⁻¹ (67% S and 31% P) and 0.48 from that at 138 cm⁻¹ (66% S, 18% Th and 16% P). The lowest vibration that adds 0.1 or more is at 102 cm⁻¹ (82% S and 17% Th), and adds 0.37. The polar vibrations' mean frequency, weighted by what each adds and taken over inverse squares, is 155 cm⁻¹. That leaves out those under 102 cm⁻¹, which together add only 0.08.", "The lowest optical vibration's kinetic energy is 59% S and 39% Th, and the highest one's 61% P and 39% S.", "The structure's symmetry forbids piezoelectricity."]}, "run_times": {"this_property": ["r²SCAN+rVV10 finite-difference Γ-point phonons with their ground state (18 atoms, 36 k-points): 97 s on 16 vCPUs (AMD EPYC).", "r²SCAN DFPT permittivity and Born charges with their ground state (18 atoms, 36 k-points, further k-points of its own for the field's response): 22 s on 16 vCPUs (AMD EPYC).", "Together these used 32 vCPU-minutes."]}}